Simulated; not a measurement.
{"formula": "Ca2Ta2O7", "space_group": "C2", "property": "cell", "units": {"volume": "Å³ per atom", "a": "Å", "b": "Å", "c": "Å", "β": "degrees"}, "notes": ["A calculated cell leaves out zero-point and thermal expansion, unless its method names them.", "The starting structure is a measured one from the Crystallography Open Database, with 154 atoms in the primitive cell.", "A method without structure_from relaxed the crystal itself. Its time sums all of its runs on this crystal, with any search of magnetic orders. A method with structure_from starts from that ground state, whose runs its time leaves out, and so does one with relaxed_again_from, which then relaxes the crystal by its own method. Runs on elements and free atoms, which many crystals share, are mostly left out too. Machines differ, so like runs' times can differ severalfold. K-points are counted before symmetry."], "calculated": {"the local density approximation": [{"method": "LDA", "program": "dft", "values": {"volume": 12.41, "a": 12.567, "b": 7.29, "c": 41.922, "β": 95.59}, "vCPU_hours": 7.2, "longest_run": "LDA single point with band energies (154 atoms, 12 k-points, bands at 20 k-points): 6.5 min on 16 vCPUs (AMD EPYC)"}], "GGAs": [{"method": "BLYP", "program": "dft", "values": {"volume": 13.6, "a": 12.929, "b": 7.512, "c": 43.33, "β": 95.69}, "vCPU_hours": 7.8, "longest_run": "BLYP single point with band energies (154 atoms, 9 k-points, bands at 20 k-points): 6.8 min on 16 vCPUs (Intel Xeon)"}, {"method": "PBE", "program": "dft", "values": {"volume": 13.24, "a": 12.826, "b": 7.449, "c": 42.894, "β": 95.68}, "vCPU_hours": 8.0, "longest_run": "PBE single point with band energies (154 atoms, 9 k-points, bands at 24 k-points): 5.0 min on 16 vCPUs (Intel Xeon)"}, {"method": "PBEsol", "program": "dft", "values": {"volume": 12.79, "a": 12.689, "b": 7.362, "c": 42.374, "β": 95.65}, "vCPU_hours": 8.2, "longest_run": "PBEsol relaxation (154 atoms, 9 k-points, 12 steps): 8.2 min on 16 vCPUs (Intel Xeon)"}, {"method": "revPBE", "program": "dft", "values": {"volume": 13.52, "a": 12.908, "b": 7.498, "c": 43.241, "β": 95.69}, "vCPU_hours": 6.8, "longest_run": "revPBE single point with band energies (154 atoms, 9 k-points, bands at 24 k-points): 4.3 min on 16 vCPUs (AMD EPYC)"}, {"method": "RPBE", "program": "dft", "values": {"volume": 13.61, "a": 12.936, "b": 7.515, "c": 43.35, "β": 95.69}, "vCPU_hours": 10, "longest_run": "RPBE single point with band energies (154 atoms, 9 k-points, bands at 20 k-points): 11 min on 16 vCPUs (Intel Xeon)"}], "GGAs with dispersion forces": [{"method": "PBE+D3", "program": "dft", "values": {"volume": 12.95, "a": 12.745, "b": 7.394, "c": 42.533, "β": 95.66}, "vCPU_hours": 7.4, "longest_run": "PBE+D3 single point (154 atoms, 25 k-points): 6.1 min on 16 vCPUs (Intel Xeon)"}, {"method": "revPBE+D3", "program": "dft", "values": {"volume": 12.97, "a": 12.753, "b": 7.399, "c": 42.534, "β": 95.67}, "vCPU_hours": 5.9, "longest_run": "revPBE+D3 single point with band energies (154 atoms, 9 k-points, bands at 24 k-points): 6.4 min on 16 vCPUs (Intel Xeon)"}], "meta-GGAs": [{"method": "r²SCAN", "program": "dft", "values": {"volume": 12.89, "a": 12.717, "b": 7.377, "c": 42.514, "β": 95.7}, "vCPU_hours": 7.0, "longest_run": "r²SCAN relaxation (154 atoms, 9 k-points, 9 steps): 4.7 min on 16 vCPUs (Intel Xeon)"}, {"method": "r²SCAN+D3", "program": "dft", "values": {"volume": 12.77, "a": 12.682, "b": 7.356, "c": 42.363, "β": 95.68}, "vCPU_hours": 6.9, "longest_run": "r²SCAN+D3 single point (154 atoms, 25 k-points): 4.5 min on 16 vCPUs (Intel Xeon)"}, {"method": "r²SCAN+D4", "program": "dft", "values": {"volume": 12.81, "a": 12.694, "b": 7.363, "c": 42.423, "β": 95.69}, "vCPU_hours": 6.4, "longest_run": "r²SCAN+D4 single point with band energies (154 atoms, 9 k-points, bands at 24 k-points): 4.5 min on 16 vCPUs (AMD EPYC)"}, {"method": "r²SCAN+rVV10", "program": "dft", "values": {"volume": 12.77, "a": 12.683, "b": 7.356, "c": 42.363, "β": 95.69}, "vCPU_hours": 9.4, "longest_run": "r²SCAN+rVV10 relaxation (154 atoms, 9 k-points, 10 steps): 7.8 min on 16 vCPUs (Intel Xeon)"}], "hybrid functionals": [{"method": "B3LYP", "program": "dft", "values": {"volume": 13.23, "a": 12.817, "b": 7.445, "c": 42.906, "β": 95.72}, "vCPU_hours": 23, "longest_run": "B3LYP single point with band energies (154 atoms, 9 k-points, bands at 3 k-points): 15 min on 32 vCPUs (Intel Xeon)"}, {"method": "HSE06", "program": "dft", "values": {"volume": 12.91, "a": 12.724, "b": 7.387, "c": 42.522, "β": 95.71}, "vCPU_hours": 32, "longest_run": "HSE06 relaxation (154 atoms, 3 k-points, 14 steps): 16 min on 32 vCPUs (Intel Xeon)"}, {"method": "HSE06+D3", "program": "dft", "values": {"volume": 12.59, "a": 12.627, "b": 7.325, "c": 42.12, "β": 95.68}, "vCPU_hours": 28, "longest_run": "HSE06+D3 relaxation (154 atoms, 3 k-points, 8 steps): 17 min on 32 vCPUs (AMD EPYC)"}, {"method": "HSEsol", "program": "dft", "values": {"volume": 12.62, "a": 12.631, "b": 7.329, "c": 42.182, "β": 95.69}, "vCPU_hours": 402, "longest_run": "HSEsol single point with band energies, unfinished (154 atoms, 9 k-points, bands at 3 k-points): 10 h on 32 vCPUs (Intel Xeon)"}, {"method": "PBE0", "program": "dft", "values": {"volume": 12.91, "a": 12.722, "b": 7.386, "c": 42.516, "β": 95.71}, "vCPU_hours": 39, "longest_run": "PBE0 relaxation (154 atoms, 3 k-points, 17 steps): 40 min on 32 vCPUs (AMD EPYC)"}, {"method": "r²SCAN0", "program": "dft", "values": {"volume": 12.72, "a": 12.664, "b": 7.347, "c": 42.335, "β": 95.72}, "vCPU_hours": 26, "longest_run": "r²SCAN0 relaxation (154 atoms, 3 k-points, 13 steps): 15 min on 32 vCPUs (AMD EPYC)"}, {"method": "r²SCANh", "program": "dft", "values": {"volume": 12.82, "a": 12.697, "b": 7.367, "c": 42.424, "β": 95.71}, "vCPU_hours": 19, "longest_run": "r²SCANh single point with band energies (154 atoms, 9 k-points, bands at 3 k-points): 8.9 min on 32 vCPUs (AMD EPYC)"}]}}